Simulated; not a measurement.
{"formula": "RbKMnO4", "space_group": "Pnma", "property": "a calculation that gave no result", "of": {"calculation": "magnetocrystalline anisotropy", "settings": {"functional": "r2SCAN", "self-consistent": false}}, "method": {"name": "magnetocrystalline anisotropy, for the crystal as relaxed in r²SCAN+U (U = 1.7 eV on Mn)", "program": "dft"}, "notes": ["The remaining notes are on the crystal's structure and ground state.", "In our tests on oxides, the gap in r²SCAN with a U missed measured ones by 0.5 eV on average, and was about as often too wide as too narrow.", "r²SCAN+U can choose the wrong magnetic order, or give one to a crystal that really has none."], "caution": "The crystal's structure or ground state is in some doubt; see the notes after the results.", "structure": {"cell": {"a": 7.835, "b": 5.927, "c": 10.382}, "sites": [["Rb", "4c", 0.1585, 0.25, 0.0873], ["K", "4c", 0.4914, 0.25, 0.8033], ["Mn", "4c", 0.2254, 0.25, 0.4189], ["O", "4c", 0.0173, 0.25, 0.4212], ["O", "4c", 0.2968, 0.25, 0.5681], ["O", "8d", 0.2025, 0.5256, 0.844]], "relaxed_in": "r²SCAN+U (U = 1.7 eV on Mn)", "starting_structure": "a guess, made by putting other elements into another crystal's structure, and relaxing or resizing it with learned potentials"}, "ground_state": {"method": "r²SCAN+U", "program": "dft", "energy_above_hull_meV_per_atom": 0, "magnetic_order": "ferromagnetic", "kind_of_order_is_decided_in_this_method": false}, "notes_on_the_results": {"notes": ["The anisotropy is not settled, since the spins' response to spin–orbit coupling comes out unstable. An unstable response may be the method's fault, or the calculated collinear order may be no minimum.", "The remaining notes are on the crystal's structure and ground state.", "The magnetic order is undecided, since the lowest states are too close to rank with confidence.", "The gap depends on the order: in r²SCAN+U and on the same k-points, another state, with opposed spins and no net moment, has a gap that is 0.17 eV wider."]}, "run_times": {"this_calculation": ["r²SCAN single point with force-theorem magnetic anisotropy, stopped by an error, 3 runs (28 atoms, 32 k-points, spin-polarised): 43 s to 4.5 min each on 16 vCPUs, summing to 6.9 min."]}}